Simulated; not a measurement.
{"formula": "Nb2Ru2SbAs", "space_group": "Pm", "property": "band gap", "method": {"name": "HSE06, without phonons or spin–orbit coupling, but for the values that name the coupling", "program": "dft", "known_error": "In our tests on 13 compounds of Ru, Rh or Os without moments, to which it gave under 2.3 eV, HSE06's gap was always wider than the measured one, by 0.35 eV on average."}, "notes": ["HSE06's band edges were sought on its k-mesh, at points where the ground state's bands lie at or near their edges, and where its own levels pointed to a narrower gap. So a place that symmetry doesn't fix is usually taken from those bands, and is only rough.", "The change that spin–orbit coupling makes to the gap is from HSE06 made self-consistent with it.", "Coordinates of k are in the reciprocal axes of the conventional cell."], "structure": {"cell": {"a": 10.482, "b": 4.277, "c": 10.493, "beta": 109.49}, "sites": [["Nb", "1a", 0, 0, 0], ["Nb", "1a", 0.2433, 0, 0.7522], ["Nb", "1a", 0.4949, 0, 0.4888], ["Nb", "1a", 0.7491, 0, 0.2467], ["Nb", "1b", 0.1216, 0.5, 0.3649], ["Nb", "1b", 0.369, 0.5, 0.1232], ["Nb", "1b", 0.6265, 0.5, 0.8766], ["Nb", "1b", 0.87, 0.5, 0.6216], ["Ru", "1a", 0.2432, 0, 0.9994], ["Ru", "1a", 0.4974, 0, 0.7479], ["Ru", "1a", 0.741, 0, 0.4911], ["Ru", "1a", 0.9996, 0, 0.2431], ["Ru", "1b", 0.1196, 0.5, 0.6282], ["Ru", "1b", 0.3698, 0.5, 0.3642], ["Ru", "1b", 0.6282, 0.5, 0.1275], ["Ru", "1b", 0.8774, 0.5, 0.8774], ["Sb", "1a", 0.4969, 0, 0.9992], ["Sb", "1a", 0.7475, 0, 0.7467], ["Sb", "1a", 0.997, 0, 0.4957], ["Sb", "1b", 0.3703, 0.5, 0.6204], ["As", "1a", 0.2467, 0, 0.2459], ["As", "1b", 0.1215, 0.5, 0.8746], ["As", "1b", 0.6215, 0.5, 0.3699], ["As", "1b", 0.8737, 0.5, 0.1225]], "relaxed_in": "r²SCAN", "starting_structure": "a calculated one from the Open Quantum Materials Database"}, "values": {"band_gap_eV": 0.94, "gap_type": "indirect", "valence_top_at": "zone-boundary point k = (0.5, 0.5, −0.5)", "conduction_bottom_at": "zone-boundary point k = (0, 0.5, 0)", "least_direct_gap_eV": 1.4, "least_direct_gap_at": "near k = (0.13, 0.5, −0.13)", "band_gap_with_spin_orbit_eV": 0.94, "least_direct_gap_with_spin_orbit_eV": 1.39}, "ground_state": {"method": "r²SCAN", "program": "dft", "energy_above_hull_meV_per_atom": 18, "band_gap_eV": 0.48, "band_gap_with_spin_orbit_eV": 0.48, "magnetic_order": "none"}, "run_times": {"this_property": ["HSE06 single point with band energies (24 atoms, 48 k-points, bands at 6 k-points): 90 s on 32 vCPUs (Intel Xeon).", "HSE06 single point with band energies (24 atoms, 12 k-points, bands at 2 k-points): 41 s on 16 vCPUs (Intel Xeon).", "HSE06+SOC single point with band energies (24 atoms, 12 k-points, bands at 2 k-points): 5.6 min on 32 vCPUs (Intel Xeon).", "Together these used 4.0 vCPU-hours."]}}